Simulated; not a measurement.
{"formula": "V4O3F9", "space_group": "C2", "property": "band gap", "method": {"name": "HSE06, without phonons or spin–orbit coupling", "program": "dft", "known_error": "In our tests on seven magnetic oxides of Ti or V, HSE06's gap was 0.9 to 2.2 eV wider than the measured one."}, "notes": ["Whether the gap is direct is judged in the zone of the magnetic cell, which is twice as large as the crystal's primitive cell and folds its bands.", "HSE06 can hold up moments and open a false gap in a compound that is really a metal, as many with one d electron or a mixed valence are.", "The remaining notes are on the crystal's structure and ground state.", "r²SCAN+U can choose the wrong magnetic order, or give one to a crystal that really has none.", "A U can give moments to a compound with one d electron that really has none, as it does the metal SrVO₃, and VO₂, whose ions really pair."], "values": {"band_gap_eV": 2.0, "gap_type": "indirect, but nearly direct", "least_direct_gap_eV": 2.03, "sizes_of_the_largest_moments_within_atomic_spheres_μB": {"V": 1.12, "O": 0.27}}, "structure": {"cell": {"a": 9.252, "b": 5.111, "c": 8.854, "beta": 108.22}, "sites": [["V", "4c", 0.1126, 0, 0.879], ["V", "4c", 0.1191, 0.4568, 0.3708], ["O", "2a", 0, 0.0741, 0], ["O", "4c", 0.0108, 0.2037, 0.2959], ["F", "2b", 0, 0.5856, 0.5], ["F", "4c", 0.0035, 0.6882, 0.201], ["F", "4c", 0.2388, 0.8999, 0.7473], ["F", "4c", 0.2434, 0.7855, 0.4485], ["F", "4c", 0.2465, 0.2929, 0.9499]], "relaxed_in": "r²SCAN+U (U = 1 eV on V)", "starting_structure": "a calculated one from the Materials Project"}, "ground_state": {"method": "r²SCAN+U", "program": "dft", "energy_above_hull_meV_per_atom": 5, "band_gap_eV": 0.92, "magnetic_order": "antiferromagnetic"}, "run_times": {"this_property": ["HSE06 single point with band energies (32 atoms, 16 k-points, bands at 6 k-points, spin-polarised): 2.4 min on 16 vCPUs (AMD EPYC)."]}}